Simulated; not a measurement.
{"formula": "Rb3PbNp3Se8", "space_group": "R-3m", "property": "electric field gradients and quadrupole couplings", "method": {"name": "r²SCAN+rVV10", "program": "dft", "known_error": "In our tests on 74 crystals, none a known magnet or with a U, 83 quadrupole couplings lay typically 10% from the measured ones, but small ones can be far off, and in four salts with nearly degenerate d orbitals Fe's Mössbauer splittings were mostly 1.6 to 3 times too large."}, "notes": ["The gradients are for atoms at rest. Vzz is the tensor's principal value of largest size. A coupling is the size of eQVzz/h, for the isotope's tabulated quadrupole moment Q (Stone, IAEA, INDC(NDS)-0833, 2021). A site's number counts its element's sites in the structure's order.", "Spin–orbit coupling is left out, which can move the gradients at and beside Pb and Np. In our tests it moved some heavy elements' by next to nothing, and Bi's in Bi₂Se₃ by over half.", "We haven't compared a gradient at Pb with measurement, so the known error doesn't cover it.", "The remaining notes are on the crystal's structure and ground state.", "A partly filled 5f shell has several states in r²SCAN, and a calculation can end in one that is up to 0.1 eV per atom above the lowest, with another gap and another ranking of the magnetic orders.", "The ground state's moments on neptunium are the spins alone, without the orbital moments that spin–orbit coupling brings. The real moments on neptunium, and their order, may be quite different, or they may vanish.", "r²SCAN puts the filled 5f levels of neptunium too high and the empty ones too low, so the real gap may be much wider than r²SCAN's. The ground state leaves out spin–orbit coupling, which may narrow or close its gap.", "r²SCAN+rVV10 can choose the wrong magnetic order, or give one to a crystal that really has none."], "caution": "Some of these results are doubtful; see the notes after them.", "values": {"sites": {"Rb": {"Vzz_1e21_V_per_m2": -4.31, "asymmetry": 0.78, "isotope": "87Rb", "quadrupole_coupling_size_MHz": 13.9, "highest_NQR_line_MHz": 7.63}, "Pb": {"Vzz_1e21_V_per_m2": 1.39, "asymmetry": 0.89}, "Np": {"Vzz_1e21_V_per_m2": null}, "Se1": {"Vzz_1e21_V_per_m2": -2.02, "asymmetry": 0.55}, "Se2": {"Vzz_1e21_V_per_m2": 5.49, "asymmetry": 0.55}}}, "structure": {"cell": {"a": 8.545, "c": 23.547}, "sites": [["Rb", "9d", 0.5, 0, 0.5], ["Pb", "3a", 0, 0, 0], ["Np", "9e", 0.5, 0, 0], ["Se", "6c", 0, 0, 0.267], ["Se", "18h", 0.1567, 0.8433, 0.6006]], "relaxed_in": "r²SCAN+rVV10", "starting_structure": "a calculated one from the Alexandria database"}, "ground_state": {"method": "r²SCAN+rVV10", "program": "dft", "energy_above_hull_meV_per_atom": 10, "magnetic_order": "ferromagnetic", "kind_of_order_is_decided_in_this_method": false}, "notes_on_the_results": {"notes": ["In 10²¹ V/m², Vzz comes out as +17.1 (asymmetry 0.23) at Np. That isn't given as a value, since the f shell may be partly filled, and this calculation can't be relied on for which of its orbitals are filled.", "The gradients are those of the magnetic state, whose order, uneven filling of the orbitals or slight distortion can give a site a gradient or an asymmetry that the structure's symmetry forbids. Where it makes a site's atoms differ, the largest is given. Vzz runs from −4.31 to −3.57 at Rb, from +12.9 to +17.1 at Np and from +4.85 to +5.49 at Se2. An NQR line leaves out the hyperfine field of that order, which would split it.", "Where the asymmetry is near 1, Vzz's sign and axis say little.", "The remaining notes are on the crystal's structure and ground state.", "The magnetic order is undecided, since an order that lay near or below parallel spins in rougher runs has no final run on this structure.", "A distortion to a lower symmetry strains the crystal by up to 0.3% and shifts atoms by up to 0.06 Å, which is averaged out in the structure that is given."]}, "run_times": {"this_property": ["r²SCAN+rVV10 single point with electric field gradients (30 atoms, 48 k-points, spin-polarised): 23 min on 32 vCPUs (Intel Xeon)."]}}